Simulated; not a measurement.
{"formula": "CaBe13", "space_group": "Fm-3c", "property": "orbital make-up of the electronic states", "method": {"name": "r²SCAN, with Löwdin's projections of the states", "program": "our DFT code", "known_error": "In our tests on 61 crystals, our DFT code and VASP agreed within 0.05 eV on a centre and 1 point on a share nine times in ten, but another choice of orbitals often changes a share by 10 to 60% of itself, and typically moves a centre by 0.1 eV, or by 0.3 for an early metal's d and 0.7 for a metal's p."}, "notes": ["Our DFT code projects the states on free atoms' orbitals, made orthogonal by Löwdin's method, and our own script averages over energy, so counts and shares are approximate.", "Densities of states are of both spins, and are converged to about 5%, except beside narrow peaks and in dips. Those at the Fermi level are averaged over about 0.1 eV, so beside a steep edge they take in its tail.", "The empty d shell of Ca is projected on for the shares, and not for the counts.", "The d shell of Ca is wide enough to take in part of the neighbours' states, so its weight at the Fermi level can be too high."], "caution": "Some of these results are doubtful; see the notes after them.", "values": {"states_at_the_fermi_level_per_eV_per_atom": 0.1, "mean_states_per_eV_per_atom_in_ranges_from_the_fermi_level": {"−1.5 to 0 eV": 0.14, "−0.3 to 0 eV": 0.081, "0 to 0.3 eV": 0.18, "0 to 1.5 eV": 0.16}, "shares_at_the_fermi_level_percent": {"Ca 3d": 14, "the rest": 86}, "states_at_the_fermi_level_per_eV_per_atom_of_its_element": {"Ca 3d": 0.21}}, "structure": {"cell": {"a": 10.247}, "sites": [["Ca", "8a", 0.25, 0.25, 0.25], ["Be", "8b", 0, 0, 0], ["Be", "96i", 0, 0.1119, 0.1766]], "relaxed_in": "r²SCAN", "starting_structure": "a calculated one from the Materials Project"}, "ground_state": {"method": "r²SCAN", "program": "our DFT code", "energy_above_hull_meV_per_atom": 0, "magnetic_order": "none"}, "notes_on_the_results": {"notes": ["This analysis names no shell of its elements.", "Within 1.5 eV of the Fermi level the density of states, per eV and atom and averaged over about 0.1 eV, is highest (0.36) at the lower end of that range. Within 1.5 eV of the Fermi level it is lowest (0.066) at −0.30 eV.", "The rest of the states lies in shells that aren't named, such as most elements' outer s, or in no orbital, as between the atoms. At the Fermi level it is so large that the named shells are a poor description. Most metals' empty p shells aren't projected on, so their neighbours' counts and shares take in part of that weight."]}, "run_times": {"this_property": ["Our DFT code, r²SCAN single point with density of states (28 atoms, 6×6×6 k-mesh, 11×11×11 k-mesh for the density of states): 9 s on 16 vCPUs (AMD EPYC)."]}}